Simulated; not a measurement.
{"formula": "NaTlF4", "space_group": "P3_121", "property": "band gap under pressure", "method": {"name": "r²SCAN, from cells of slightly less and more volume with the shape and atoms relaxed, at 0 K", "program": "dft", "known_error": "In our tests of r²SCAN on nine mostly stiff crystals without moments, the gap's dE/d ln V was on average 1.0 eV from the measured one and its dE/dP 7 meV per GPa, though a soft crystal's error per GPa can be many times that."}, "notes": ["The slopes leave out spin–orbit coupling, which can change them.", "The remaining notes are on the crystal's structure and ground state.", "The gap of a halide in r²SCAN is typically 25 to 35% too narrow, by our tests."], "structure": {"cell": {"a": 7.622, "c": 9.476}, "sites": [["Na", "6c", 0.1703, 0.5023, 0.3227], ["Tl", "3a", 0.1733, 0, "1/3"], ["Tl", "3a", 0.66, 0, "1/3"], ["F", "6c", 0.0051, 0.155, 0.4148], ["F", "6c", 0.0208, 0.6902, 0.4207], ["F", "6c", 0.1466, 0.4822, 0.5732], ["F", "6c", 0.1845, 0.4881, 0.072]], "relaxed_in": "r²SCAN", "starting_structure": "a calculated one from the Materials Cloud three-dimensional crystals database, as copied in the data set Massive Atomic Diversity"}, "values": {"gap_slope_with_pressure_meV_per_GPa": 21.3, "gap_slope_with_log_volume_eV": -1.41, "least_direct_gap_slope_with_log_volume_eV": -1.53, "hydrostatic_bulk_modulus_GPa": 66.2}, "ground_state": {"method": "r²SCAN", "program": "dft", "energy_above_hull_meV_per_atom": 0, "band_gap_eV": 3.02, "band_gap_with_spin_orbit_eV": 3.01, "magnetic_order": "none"}, "notes_on_the_results": {"notes": ["With 2% less and more volume (steps of 0.02 in ln V), and the shape and atoms relaxed, the pressure changes by +1.39 and −1.25 GPa, which is a bulk modulus of 66.2 GPa. Each 1% of volume changes a by 0.30% and c by 0.39%.", "The r²SCAN gap changes by +27 meV when squeezed and by −29 meV when stretched, so dE/d ln V is −1.41 eV and dE/dP is 21.3 meV per GPa.", "The least direct gap changes by +31 meV when squeezed and by −31 meV when stretched, so its dE/d ln V is −1.53 eV and its dE/dP is 23.2 meV per GPa."]}, "run_times": {"this_property": ["r²SCAN relaxation in a fixed cell, 5 runs (36 atoms, 100 k-points): from 18 s (1 step) to 44 s (4 steps) on 16 vCPUs (AMD EPYC), summing to 2.7 min.", "r²SCAN single point with band energies, 3 runs (36 atoms, 18 k-points): from 12 s (bands at 15 k-points) to 20 s (bands at 29 k-points) on 16 vCPUs (AMD EPYC), summing to 44 s.", "Together these used 55 vCPU-minutes."]}}